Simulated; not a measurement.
{"formula": "C8H11N3O3S", "space_group": "P-1", "property": "effective masses", "method": {"name": "r²SCAN+rVV10 without spin–orbit coupling or phonons, as the bare bands' conductivity masses, averaged over each edge's carriers at 300 K", "program": "The DFT code and BoltzTraP2 26.3.1"}, "notes": ["A carrier's mass is the harmonic mean over directions.", "The distance to the next band is the least at one k-point, among the states within 0.1 eV of the edge.", "A density-of-states mass gives the effective density of states at 300 K, and can lie under the conductivity mass where a band isn't parabolic.", "Coordinates of k are in the reciprocal axes of the conventional cell.", "The remaining notes are on the crystal's structure and ground state.", "In a crystal of molecules, the gap in r²SCAN+rVV10 was typically 35 to 45% narrower than by G₀W₀ in our tests."], "caution": "The crystal's structure or ground state is in some doubt; see the notes after the results.", "structure": {"cell": {"a": 7.654, "b": 7.914, "c": 9.082, "alpha": 77.35, "beta": 96.24, "gamma": 111.14}, "sites": [["C", "2i", -0.0053, -0.0088, 0.2065], ["C", "2i", 0.0721, 0.7318, 0.1867], ["C", "2i", 0.131, 0.9089, 0.2189], ["C", "2i", 0.1871, 0.1015, 0.8389], ["C", "2i", 0.2281, 0.2744, 0.8734], ["C", "2i", 0.2723, 0.0911, 0.4757], ["C", "2i", 0.3333, 0.0251, 0.2351], ["C", "2i", 0.4291, 0.7388, 0.6505], ["H", "2i", 0.0341, 0.1299, 0.2279], ["H", "2i", 0.1547, -0.0386, 0.4849], ["H", "2i", 0.2107, 0.5591, 0.9639], ["H", "2i", 0.2207, 0.2061, 0.4614], ["H", "2i", 0.2957, 0.0411, 0.851], ["H", "2i", 0.3408, 0.7497, 0.7312], ["H", "2i", 0.3668, 0.3501, 0.9142], ["H", "2i", 0.3583, 0.0895, 0.5795], ["H", "2i", 0.3861, 0.7659, -0.0078], ["H", "2i", 0.3639, 0.7501, 0.5379], ["H", "2i", 0.4468, 0.6041, 0.6806], ["O", "2i", 0.1058, 0.4091, 0.2376], ["O", "2i", 0.3778, 0.6719, 0.3035], ["O", "2i", 0.4379, 0.043, 0.1333], ["N", "2i", 0.1012, 0.3566, 0.8592], ["N", "2i", 0.3026, 0.6344, 0.0373], ["N", "2i", 0.3883, 0.1152, 0.3506], ["S", "2i", 0.2242, 0.6002, 0.202]], "relaxed_in": "r²SCAN+rVV10", "starting_structure": "a measured one from the Crystallography Open Database"}, "values": {"electron_mass_mₑ": 9.7, "electron_masses_by_direction_mₑ": {"at 10° from a": 6.5, "at 14° from [111]": 9.0, "at 23° from [01−1]": 22}, "electron_density_of_states_mass_mₑ": 10, "effective_density_of_conduction_states_at_300_K_per_cm3": 8.3e+20, "conduction_bottom_at": "near k = (0.11, 0.29, 0.42)", "distance_to_the_next_conduction_band_eV": 0.01, "hole_mass_mₑ": 16, "hole_masses_by_direction_mₑ": {"at 16° from [101]": 10, "at 16° from [110]": 17, "at 12° from [1−1−1]": 37}, "hole_density_of_states_mass_mₑ": 9.9, "effective_density_of_valence_states_at_300_K_per_cm3": 7.8e+20, "valence_top_at": "zone-boundary point k = (0, 0.5, 0)", "distance_to_the_next_valence_band_eV": 0.0}, "ground_state": {"method": "r²SCAN+rVV10", "program": "dft", "energy_above_hull_meV_per_atom": 235, "magnetic_order": "none"}, "notes_on_the_results": {"notes": ["The remaining notes are on the crystal's structure and ground state.", "The crystal's relaxation moved far from the starting structure.", "Its volume ends 10% smaller than in the measured structure from which it began. The calculation leaves out thermal and zero-point expansion."], "on_the_method": {"known_error": "We have no test on crystals of molecules or on bands as narrow as its electrons' and holes', whose masses depend strongly on the functional, and whose real carriers often hop as small polarons."}}, "run_times": {"this_property": ["r²SCAN+rVV10 single point with band energies, 6 runs (52 atoms, 3×3×3 k-mesh): from 7 s (bands at 1 k-point) to 48 s (bands at 320 k-points) on 16 vCPUs (Intel Xeon), summing to 2.9 min.", "BoltzTraP2, band interpolation and Boltzmann transport (52 atoms, 8 bands, 337 irreducible k-points): 6 s on 4 vCPUs (AMD EPYC).", "Together these used 46 vCPU-minutes."]}}